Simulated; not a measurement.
{"formula": "NbWPd6", "space_group": "Pmm2", "property": "orbital make-up of the electronic states", "method": {"name": "r²SCAN, with Löwdin's projections of the states", "program": "our DFT code", "known_error": "In our tests on 61 crystals, our DFT code and VASP agreed within 0.05 eV on a centre and 1 point on a share nine times in ten, but another choice of orbitals often changes a share by 10 to 60% of itself, and typically moves a centre by 0.1 eV, or by 0.3 for an early metal's d and 0.7 for a metal's p."}, "notes": ["Our DFT code projects the states on free atoms' orbitals, made orthogonal by Löwdin's method, and our own script averages over energy, so counts and shares are approximate.", "A shell's centre is the mean energy of the middle 80% of its filled states, over all its element's atoms, and its marks are the means around their 10% and 90% points. Its count includes its share of the bonds, so a formally empty shell has one too.", "Energies are from the Fermi level, and states are counted down to −12 eV, or −17 for Nb 4d and W 5d. A shell may have gaps between its marks, so its centre is a mean and needn't be a level. Weight in a distant band can pull a mark far out, and the centre too.", "Densities of states are of both spins, and are converged to about 5%, except beside narrow peaks and in dips. Those at the Fermi level are averaged over about 0.1 eV, so beside a steep edge they take in its tail.", "The rest of the states lies in shells that aren't named, such as most elements' outer s, or in no orbital, as between the atoms. Most metals' empty p shells aren't projected on, so their neighbours' counts and shares take in part of that weight.", "These states are calculated without spin–orbit coupling, which would split W 5d."], "structure": {"cell": {"a": 4.563, "b": 5.448, "c": 4.839}, "sites": [["Nb", "1a", 0, 0, 0], ["W", "1d", 0.5, 0.5, 0.3129], ["Pd", "1b", 0, 0.5, 0.0077], ["Pd", "1c", 0.5, 0, 0.3152], ["Pd", "2g", 0, 0.2531, 0.4947], ["Pd", "2h", 0.5, 0.2529, 0.8192]], "relaxed_in": "r²SCAN", "starting_structure": "a calculated one from the Open Quantum Materials Database"}, "values": {"filled_shells": {"Nb 4d": {"electrons_per_atom": 4.0, "centre_eV": -3.08, "lower_mark_eV": -5.7, "upper_mark_eV": -0.5}, "W 5d": {"electrons_per_atom": 4.7, "centre_eV": -3.01, "lower_mark_eV": -5.7, "upper_mark_eV": -0.4}, "Pd 4d": {"electrons_per_atom": 9.2, "centre_eV": -3.61, "lower_mark_eV": -5.6, "upper_mark_eV": -1.5}}, "states_at_the_fermi_level_per_eV_per_atom": 0.58, "mean_states_per_eV_per_atom_in_ranges_from_the_fermi_level": {"−1.5 to 0 eV": 0.75, "−0.3 to 0 eV": 0.58, "0 to 0.3 eV": 0.55, "0 to 1.5 eV": 0.8}, "shares_at_the_fermi_level_percent": {"Pd 4d": 34, "W 5d": 31, "Nb 4d": 18, "the rest": 18}, "states_at_the_fermi_level_per_eV_per_atom_of_its_element": {"Nb 4d": 0.82, "W 5d": 1.43, "Pd 4d": 0.27}}, "ground_state": {"method": "r²SCAN", "program": "our DFT code", "energy_above_hull_meV_per_atom": 61, "magnetic_order": "none"}, "notes_on_the_results": {"notes": ["Within 1.5 eV of the Fermi level the density of states, per eV and atom and averaged over about 0.1 eV, is highest (1.62) at the upper end of that range. Within 1.5 eV of the Fermi level it is lowest (0.47) at −0.80 eV."]}, "run_times": {"this_property": ["Our DFT code, r²SCAN single point with density of states (8 atoms, 448 k-points, 2,520-point k-mesh for the density of states): 45 s on 16 vCPUs (AMD EPYC)."]}}